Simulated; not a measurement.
{"material": "amorphous TeO₂", "defect": "Mo in place of Te", "method": "These results are calculated by density functional theory, in the hybrid HSE06 unless a key names another functional. The film is modelled by 6 periodic cells, with no surface, which were chosen from 8 for a low energy and a wide gap. First the learned potential PET-MAD-S 1.6 quenched them from the melt at about 50 K/ps, with springs to keep hot anions from pairing. r²SCAN then aged each by keeping whichever of over 100 local disturbances lowered it, and r²SCAN+rVV10 relaxed it to zero stress. Plain r²SCAN then relaxed its atoms once more. Each site is a random Te atom of a cell. The film only relaxes about the defect, and isn't melted or annealed with it, so an impurity that was there during growth may be bonded otherwise. Our plane-wave PAW DFT code relaxed each charge at fixed volume and spin, first in r²SCAN (500 eV) from distorted starts and from the neighbouring charges' structures, and then in HSE06 (450 eV) from the best of those, at Γ. Spin–orbit coupling and zero-point motion are left out. Charged cells have Kumagai and Oba's correction, and vertical levels that of Gake et al., both in our own code, with the film's dielectric constants from perturbation theory in r²SCAN, at Γ in one to three of its cells.", "known_error": "In our tests, mostly on vacancies, H and main-group guests in oxides and nitrides, a site's thermodynamic level in HSE06 moved by 0.05 eV in VASP at the same structures (root mean square), by 0.2 in a cell four times as large, and by 0.2 with 60% more starts, which moved a mean of six sites by 0.1. Most hardly moved, and a few by 1 eV or more. Those starts moved HSE06's vertical levels by 0.4 eV, and formation energies in both HSE06 and r²SCAN by 0.2, apart from two sites in Si₃N₄. Where we compared them, HSE06's gaps of such cells lay from about 1.5 eV under measured ones (SiO₂ and AlN) to about 1 over (Nb₂O₅), so whether a level near an edge is in a real film's gap isn't settled.", "check_against_measurements": "In HSE06, eleven vertical levels in amorphous oxides were 0.9 eV from measured absorption, photoemission and detrapping energies (root mean square), which misses our bar of 0.6, though an absorption also has the attraction that these leave out. The error in a change was 1.2 eV, against 2.1 for predicting none. HSE06's thermodynamic levels in two silicate glasses failed against redox potentials in melts: under 80% of pairs were in order, and changes were worse than predicting none. A melt compensates each charge and these cells don't, and the errors follow the defect's charge, by about 1 eV for each unit.", "definitions": "A level is the Fermi level at which two relaxed charges are equal in energy, whatever barrier lies between them. A vertical level keeps the atoms of its first charge, and has no attraction between electron and hole. Each method's edges are its own highest filled and lowest empty levels of the same cell with nothing added. They can be tail states, and they and the film's own traps can lie on the miscoordinated atoms that a fast quench leaves. U is the level at which a charge gains an electron less that at which it loses one. It is given only at sites where every carrier is on or beside the defect, and the spin on the Mo changes in both steps with no bond between anions made or broken, so its mean needn't be the difference of the mean levels. A carrier counts as spread if under about half of it lies in a sphere of 15 atoms' volume. So small a cell can't hold a shallow, hydrogen-like state. A state with no unpaired electron is spin-restricted. Each method has its own state of each charge, which is the lowest that it found, except that one with a spread carrier has to be 0.7 eV lower to count, and one with a carrier trapped elsewhere 0.5 eV. Charges that weren't tried can be lower, as the film itself can trap further carriers. A bond is any contact within 0.45 Å of the covalent radii's sum that no third atom bridges at over 80°. Formation energies have the Fermi level at the method's own valence edge, and exchange atoms with bcc Mo and trigonal Te. They leave out what the glass itself gained, where undoing the defect shows a gain. If the Mo held all the change, its formal valence would be the charge plus 4. An atom's spin or share is that in its Voronoi cell.", "charges_tried": ["+2", "+1", "0", "−1"], "site": "3 of 6", "place_angstrom": [9.26, 10.42, 0.15], "bonds_of_the_Te_that_was_there_in_r2scan": "O at 1.91, O at 1.93, O at 2.08, O at 2.11 Å", "the_host_cells_atoms_by_number_of_bonds_in_r2scan": {"O": {"1": 4, "2": 59, "3": 5}, "Te": {"3": 6, "4": 21, "5": 7}}, "structure_before_relaxing_made_from_the_r2scan_host": {"lattice_angstrom": [[11.689, 0.413, 0.108], [0.408, 12.159, -0.186], [0.103, -0.189, 11.283]], "positions_angstrom": {"O1": [3.26, 4.94, 6.33], "O2": [4.18, 8.96, 10.59], "O3": [10.74, 4.18, 10.02], "O4": [5.55, 7.62, 1.23], "O5": [5.64, 3.93, 7.05], "O6": [0.35, 11.66, 9.03], "O7": [6.47, 4.13, 11.32], "O8": [8.82, 3.0, 3.57], "O9": [9.01, 12.42, 3.95], "O10": [1.46, 7.11, 0.15], "O11": [7.77, 5.45, 6.95], "O12": [10.88, 8.06, 4.29], "O13": [7.81, 9.71, 9.44], "O14": [1.95, 4.43, 10.61], "O15": [10.85, 7.01, 6.99], "O16": [8.89, 3.19, 0.95], "O17": [8.99, 0.51, 8.38], "O18": [0.44, 1.87, 5.2], "O19": [8.43, 5.95, 0.67], "O20": [6.99, 1.53, 10.5], "O21": [9.34, 10.75, 6.12], "O22": [8.94, 6.04, 4.64], "O23": [3.32, 7.07, 8.17], "O24": [5.22, 1.36, 7.02], "O25": [9.99, 0.0, 0.33], "O26": [1.69, 9.09, 3.88], "O27": [10.62, 7.76, 0.66], "O28": [4.15, 11.23, 5.41], "O29": [8.18, 9.56, 4.22], "O30": [6.61, 2.47, 1.99], "O31": [1.73, 1.72, 9.94], "O32": [3.09, 8.32, 1.69], "O33": [6.19, 5.41, 9.15], "O34": [1.6, 1.04, 2.68], "O35": [4.72, 3.92, 3.41], "O36": [8.31, 3.49, 9.14], "O37": [-0.43, -0.4, 6.59], "O38": [5.25, 12.32, 0.53], "O39": [4.53, 6.67, 3.9], "O40": [9.64, 10.31, 2.04], "O41": [8.12, 8.68, 0.53], "O42": [9.12, 7.38, 9.28], "O43": [6.41, 10.2, 6.38], "O44": [9.87, 3.98, 5.93], "O45": [3.16, 2.78, 8.02], "O46": [11.67, 6.57, 9.51], "O47": [6.04, 2.11, 4.54], "O48": [1.32, 6.47, 2.78], "O49": [2.12, 3.72, 2.27], "O50": [3.59, 11.19, 2.5], "O51": [4.33, 10.13, 8.07], "O52": [3.75, 5.55, 1.47], "O53": [4.48, 1.19, 9.74], "O54": [6.17, 12.07, 3.06], "O55": [6.7, 7.77, 7.94], "O56": [3.46, 1.34, 4.48], "O57": [1.02, 9.96, -0.29], "O58": [2.28, 9.59, 6.5], "O59": [5.37, 9.34, 3.53], "O60": [10.89, 2.61, 7.91], "O61": [13.44, 7.4, 5.84], "O62": [10.43, 5.86, 2.52], "O63": [10.73, 1.4, 2.59], "O64": [6.58, 7.69, 5.28], "O65": [7.82, 2.35, 6.4], "O66": [0.48, 2.58, 0.81], "O67": [7.73, 11.53, 0.38], "O68": [3.0, 11.38, 9.91], "Te69": [7.51, 4.32, 1.57], "Te70": [2.09, 5.96, 7.38], "Te71": [4.98, 1.97, 2.93], "Te72": [4.38, 9.57, 6.23], "Te73": [6.7, 0.92, 5.91], "Te74": [0.16, 5.71, -0.1], "Te75": [0.6, 11.78, -0.38], "Te76": [10.84, 6.19, 4.36], "Te77": [8.11, 4.29, 5.34], "Te78": [9.74, 10.68, 4.1], "Te79": [10.57, 11.31, 7.82], "Te80": [9.13, 7.36, 1.74], "Te81": [5.95, 5.99, 7.35], "Te82": [7.79, 8.96, 6.11], "Te83": [2.77, 12.04, 4.05], "Te84": [2.89, 9.55, 9.37], "Te85": [10.13, 6.02, 8.36], "Te86": [2.26, 3.03, 0.23], "Te87": [6.46, 3.32, 9.58], "Te88": [9.98, 2.54, 9.64], "Te89": [4.12, 3.04, 6.4], "Te90": [8.81, 1.54, 2.38], "Te91": [10.5, 1.92, 6.14], "Te92": [3.95, 7.2, 0.35], "Te93": [7.35, 7.98, 9.83], "Te94": [6.05, 7.59, 3.32], "Te95": [1.2, 8.15, 1.98], "Te96": [6.43, 12.06, 10.26], "Te97": [5.39, 10.77, 1.97], "Te98": [0.35, 2.43, 2.8], "Te99": [0.9, 8.7, 5.53], "Te100": [2.93, 0.85, 8.75], "Te101": [3.2, 5.15, 3.25], "Mo102": [9.26, 10.42, 0.15]}}, "gap_in_hse06_ev": 3.94, "gap_in_r2scan_ev": 3.1, "levels": [{"charges": "+2/+1", "above_valence_edge_in_hse06_ev": 2.22, "below_conduction_edge_in_hse06_ev": 1.73, "above_valence_edge_in_r2scan_ev": 1.85}, {"charges": "+1/0", "above_valence_edge_in_hse06_ev": 2.55, "below_conduction_edge_in_hse06_ev": 1.4, "above_valence_edge_in_r2scan_ev": 2.12}, {"charges": "0/−1", "above_valence_edge_in_hse06_ev": 3.43, "below_conduction_edge_in_hse06_ev": 0.51, "above_valence_edge_in_r2scan_ev": 2.95}], "vertical_levels": [{"from_charge": "+2", "to_charge": "+1", "above_valence_edge_in_hse06_ev": 3.44, "below_conduction_edge_in_hse06_ev": 0.5}, {"from_charge": "+1", "to_charge": "+2", "above_valence_edge_in_hse06_ev": 0.96, "below_conduction_edge_in_hse06_ev": 2.98}, {"from_charge": "+1", "to_charge": "0", "above_valence_edge_in_hse06_ev": 3.71, "below_conduction_edge_in_hse06_ev": 0.23}, {"from_charge": "0", "to_charge": "+1", "above_valence_edge_in_hse06_ev": 1.34, "below_conduction_edge_in_hse06_ev": 2.6}, {"from_charge": "−1", "to_charge": "0", "above_valence_edge_in_hse06_ev": 1.68, "below_conduction_edge_in_hse06_ev": 2.26}], "u_by_charge_in_hse06_ev": {"+1": 0.33, "0": 0.89}, "states_in_hse06": [{"charge": "+2", "unpaired_electrons": 0, "lowest_of_the_charges_tried_at_fermi_levels": "below 2.22 eV", "formation_energy_in_r2scan_ev": -6.53, "correction_included_in_hse06_ev": 0.14, "bonds_of_the_added_Mo": "O at 1.75, O at 1.76, O at 1.79, O at 1.83, O at 2.21 Å", "unpaired_electrons_tried_in_either_method": [0], "starts": {"HSE06": 1, "r²SCAN": 8}, "largest_force_ev_per_angstrom": 0.025, "relaxed_positions_of_atoms_that_moved_over_0.15_angstrom": {"O1": [2.39, 4.8, 6.53], "O2": [4.48, 8.97, 10.5], "O3": [10.97, 4.11, 9.98], "O5": [4.75, 4.23, 7.76], "O6": [0.54, 11.39, 8.92], "O7": [6.81, 4.14, 11.21], "O8": [8.68, 2.94, 3.44], "O10": [1.54, 6.89, 0.22], "O11": [7.58, 4.96, 7.32], "O12": [11.0, 8.07, 4.69], "O13": [8.24, 9.74, 9.58], "O14": [1.91, 4.23, 10.67], "O15": [11.38, 6.53, 7.2], "O16": [8.91, 2.97, 0.92], "O17": [9.25, 0.59, 8.54], "O18": [0.16, 1.65, 5.03], "O19": [8.8, 5.84, 0.85], "O20": [6.71, 1.53, 10.3], "O21": [9.29, 10.92, 6.2], "O22": [9.12, 6.21, 5.51], "O23": [3.84, 6.93, 7.89], "O24": [5.05, 1.69, 6.98], "O25": [10.04, -1.15, -0.35], "O26": [1.67, 9.24, 3.85], "O27": [10.89, 7.64, 1.14], "O28": [4.31, 11.43, 5.39], "O31": [1.51, 1.54, 9.98], "O32": [3.19, 8.33, 1.55], "O33": [6.1, 5.82, 9.28], "O35": [4.74, 3.97, 3.22], "O36": [8.65, 3.2, 9.25], "O38": [5.05, 12.46, 0.47], "O40": [9.48, 10.61, 1.95], "O41": [8.49, 8.67, 0.49], "O42": [9.22, 7.36, 8.9], "O44": [9.9, 3.84, 6.0], "O45": [2.6, 2.48, 7.74], "O46": [11.56, 6.51, 9.78], "O48": [1.48, 6.53, 2.85], "O51": [4.43, 10.32, 8.05], "O53": [4.19, 1.14, 9.53], "O55": [6.73, 8.03, 7.9], "O56": [3.37, 1.54, 4.51], "O57": [1.3, 9.49, -0.55], "O58": [2.41, 9.86, 6.47], "O60": [11.11, 2.51, 7.92], "O61": [13.57, 7.68, 6.0], "O62": [10.22, 5.84, 3.1], "O63": [10.59, 1.2, 2.55], "O65": [7.63, 2.45, 6.45], "O66": [0.37, 2.42, 0.87], "O67": [7.59, 11.52, 0.29], "O68": [2.87, 11.2, 9.97], "Te69": [7.65, 4.17, 1.62], "Te70": [2.05, 6.31, 7.54], "Te72": [4.46, 9.76, 6.19], "Te73": [6.47, 1.09, 5.89], "Te74": [0.24, 5.48, 0.05], "Te75": [0.69, 11.23, -0.54], "Te76": [10.93, 6.23, 4.9], "Te77": [8.14, 4.38, 5.64], "Te78": [9.69, 10.79, 4.32], "Te80": [9.31, 7.2, 2.03], "Te81": [5.65, 6.02, 7.51], "Te83": [2.77, 12.17, 4.15], "Te84": [3.15, 9.41, 9.29], "Te85": [10.27, 5.79, 8.52], "Te86": [2.15, 2.84, 0.38], "Te87": [6.8, 3.32, 9.52], "Te88": [10.35, 2.38, 9.69], "Te89": [3.78, 3.22, 6.5], "Te90": [8.66, 1.41, 2.4], "Te91": [10.38, 1.81, 6.26], "Te92": [4.12, 7.18, 0.32], "Te93": [7.56, 8.0, 9.63], "Te95": [1.3, 8.08, 1.85], "Te96": [6.0, 12.15, 10.13], "Te98": [0.1, 2.23, 2.87], "Te99": [1.0, 8.95, 5.53], "Te100": [2.55, 0.73, 8.66], "Mo102": [8.93, 10.4, 0.3]}}, {"charge": "+1", "unpaired_electrons": 1, "carriers": "on or beside the defect", "lowest_of_the_charges_tried_at_fermi_levels": "above 2.22 eV and below 2.55 eV", "formation_energy_in_r2scan_ev": -4.68, "correction_included_in_hse06_ev": 0.06, "bonds_of_the_added_Mo": "O at 1.70, O at 1.86, O at 1.92, O at 1.99, O at 2.06 Å", "atoms_with_most_spin": [{"atom": "Mo102", "spin": 0.75}], "unpaired_electrons_tried_in_either_method": [1], "starts": {"HSE06": 1, "r²SCAN": 10}, "largest_force_ev_per_angstrom": 0.02, "relaxed_positions_of_atoms_that_moved_over_0.15_angstrom": {"O1": [2.37, 4.84, 6.57], "O2": [4.37, 9.02, 10.55], "O3": [10.88, 4.1, 10.0], "O5": [4.74, 4.26, 7.76], "O6": [0.45, 11.45, 8.98], "O7": [6.7, 4.13, 11.25], "O8": [8.64, 2.91, 3.39], "O10": [1.51, 6.94, 0.27], "O11": [7.65, 5.07, 7.24], "O12": [11.06, 8.08, 4.61], "O13": [8.18, 9.58, 9.74], "O14": [1.89, 4.27, 10.69], "O15": [11.43, 6.59, 7.24], "O16": [8.86, 2.96, 0.87], "O17": [9.11, 0.57, 8.46], "O18": [0.14, 1.63, 5.04], "O19": [8.75, 5.79, 0.89], "O20": [6.62, 1.52, 10.29], "O22": [9.2, 6.25, 5.41], "O23": [3.88, 6.94, 7.94], "O24": [5.07, 1.73, 6.98], "O25": [9.93, -1.17, -0.33], "O27": [10.83, 7.62, 1.12], "O28": [4.32, 11.46, 5.41], "O30": [6.53, 2.37, 1.86], "O31": [1.44, 1.62, 9.97], "O33": [6.17, 5.67, 9.26], "O34": [1.49, 1.02, 2.79], "O35": [4.77, 3.98, 3.15], "O36": [8.54, 3.26, 9.23], "O38": [4.95, 12.55, 0.5], "O40": [9.64, 10.53, 2.1], "O41": [8.4, 8.5, 0.68], "O42": [9.19, 7.26, 8.98], "O45": [2.56, 2.47, 7.69], "O46": [11.58, 6.49, 9.79], "O47": [5.97, 2.24, 4.45], "O48": [1.46, 6.53, 2.9], "O50": [3.49, 11.27, 2.67], "O51": [4.43, 10.34, 8.04], "O53": [4.1, 1.21, 9.47], "O55": [6.66, 7.93, 8.04], "O56": [3.34, 1.57, 4.55], "O57": [1.29, 9.61, -0.53], "O58": [2.41, 9.91, 6.44], "O61": [13.61, 7.73, 6.04], "O62": [10.36, 5.78, 3.04], "O63": [10.6, 1.23, 2.54], "O65": [7.63, 2.54, 6.41], "O66": [0.35, 2.44, 0.89], "O67": [7.47, 11.38, 0.53], "Te69": [7.6, 4.13, 1.63], "Te70": [2.06, 6.34, 7.58], "Te72": [4.48, 9.79, 6.21], "Te73": [6.49, 1.15, 5.9], "Te74": [0.22, 5.53, 0.1], "Te75": [0.43, 11.26, -0.47], "Te76": [11.01, 6.23, 4.8], "Te77": [8.18, 4.46, 5.57], "Te79": [10.44, 11.22, 7.78], "Te80": [9.27, 7.18, 2.04], "Te81": [5.68, 6.08, 7.5], "Te83": [2.74, 12.2, 4.21], "Te84": [3.08, 9.52, 9.33], "Te85": [10.32, 5.76, 8.5], "Te86": [2.12, 2.86, 0.35], "Te87": [6.67, 3.37, 9.52], "Te88": [10.21, 2.4, 9.68], "Te89": [3.76, 3.24, 6.51], "Te90": [8.67, 1.38, 2.34], "Te91": [10.32, 1.81, 6.23], "Te93": [7.52, 7.81, 9.74], "Te96": [5.82, 12.23, 10.12], "Te97": [5.2, 10.82, 2.02], "Te98": [0.1, 2.25, 2.89], "Te99": [1.01, 8.97, 5.55], "Te100": [2.42, 0.72, 8.67], "Mo102": [8.76, 10.29, 0.33]}}, {"charge": "0", "unpaired_electrons": 2, "carriers": "on or beside the defect", "lowest_of_the_charges_tried_at_fermi_levels": "above 2.55 eV and below 3.43 eV", "formation_energy_in_r2scan_ev": -2.56, "bonds_of_the_added_Mo": "O at 1.86, O at 1.88, O at 1.90, O at 2.08, O at 2.11 Å", "atoms_with_most_spin": [{"atom": "Mo102", "spin": 1.51}], "unpaired_electrons_tried_in_either_method": [0, 2], "starts": {"HSE06": 1, "r²SCAN": 16}, "largest_force_ev_per_angstrom": 0.032, "relaxed_positions_of_atoms_that_moved_over_0.15_angstrom": {"O1": [2.4, 4.82, 6.54], "O2": [4.41, 8.96, 10.52], "O5": [4.87, 4.2, 7.61], "O6": [0.46, 11.47, 8.93], "O7": [6.64, 4.12, 11.29], "O8": [8.67, 2.91, 3.41], "O10": [1.51, 6.89, 0.21], "O11": [7.71, 5.15, 7.18], "O12": [11.01, 8.1, 4.53], "O13": [8.05, 9.63, 9.64], "O14": [1.91, 4.22, 10.68], "O15": [11.31, 6.65, 7.16], "O16": [8.85, 2.99, 0.88], "O18": [0.13, 1.62, 5.05], "O19": [8.69, 5.82, 0.83], "O20": [6.78, 1.49, 10.43], "O21": [9.21, 10.79, 6.21], "O22": [9.14, 6.23, 5.23], "O23": [3.88, 6.91, 7.9], "O24": [5.02, 1.63, 6.97], "O25": [9.98, -1.13, -0.36], "O26": [1.65, 9.26, 3.81], "O27": [10.83, 7.61, 1.01], "O28": [4.32, 11.4, 5.37], "O31": [1.57, 1.55, 10.02], "O33": [6.19, 5.58, 9.22], "O34": [1.48, 0.98, 2.76], "O35": [4.72, 3.95, 3.23], "O36": [8.46, 3.3, 9.24], "O37": [-0.58, -0.47, 6.58], "O38": [4.97, 12.39, 0.52], "O40": [9.63, 10.54, 2.11], "O41": [8.43, 8.52, 0.53], "O42": [9.2, 7.3, 9.01], "O45": [2.65, 2.54, 7.84], "O46": [11.63, 6.44, 9.71], "O47": [5.95, 2.23, 4.48], "O51": [4.44, 10.3, 8.03], "O53": [4.28, 1.21, 9.63], "O56": [3.36, 1.5, 4.5], "O57": [1.28, 9.58, -0.58], "O58": [2.41, 9.85, 6.42], "O61": [13.6, 7.69, 5.94], "O62": [10.35, 5.8, 2.93], "O63": [10.59, 1.22, 2.51], "O65": [7.58, 2.55, 6.45], "O66": [0.38, 2.42, 0.89], "O67": [7.39, 11.53, 0.38], "Te69": [7.59, 4.16, 1.63], "Te70": [2.1, 6.35, 7.51], "Te72": [4.5, 9.74, 6.19], "Te73": [6.49, 1.13, 5.92], "Te74": [0.22, 5.48, 0.04], "Te75": [0.51, 11.28, -0.54], "Te76": [10.97, 6.24, 4.69], "Te77": [8.17, 4.44, 5.51], "Te79": [10.44, 11.21, 7.79], "Te80": [9.25, 7.23, 1.94], "Te81": [5.78, 6.05, 7.45], "Te84": [3.1, 9.48, 9.31], "Te85": [10.28, 5.8, 8.45], "Te86": [2.15, 2.82, 0.36], "Te88": [10.13, 2.4, 9.68], "Te89": [3.76, 3.2, 6.5], "Te90": [8.65, 1.38, 2.36], "Te91": [10.3, 1.8, 6.22], "Te93": [7.5, 7.84, 9.75], "Te95": [1.25, 8.08, 1.84], "Te96": [6.13, 12.07, 10.26], "Te98": [0.11, 2.23, 2.87], "Te99": [1.0, 8.95, 5.5], "Te100": [2.69, 0.74, 8.75], "Mo102": [8.8, 10.33, 0.22]}}, {"charge": "−1", "unpaired_electrons": 3, "carriers": "on or beside the defect", "lowest_of_the_charges_tried_at_fermi_levels": "above 3.43 eV", "formation_energy_in_r2scan_ev": 0.39, "correction_included_in_hse06_ev": 0.08, "bonds_of_the_added_Mo": "O at 2.00, O at 2.05, O at 2.06, O at 2.07, O at 2.14 Å", "atoms_with_most_spin": [{"atom": "Mo102", "spin": 2.38}, {"atom": "O25", "spin": 0.12, "from_the_added_atom_angstrom": 2.1, "bonds": "Te at 1.87, Mo at 2.05 Å"}], "other_minima": [{"uncorrected_energy_over_this_in_hse06_ev": -0.41, "unpaired_electrons": 1, "carriers": "some trapped elsewhere in the film"}, {"uncorrected_energy_over_this_in_hse06_ev": -0.41, "unpaired_electrons": 3, "carriers": "some trapped elsewhere in the film"}], "unpaired_electrons_tried_in_either_method": [1, 3], "starts": {"HSE06": 3, "r²SCAN": 15}, "largest_force_ev_per_angstrom": 0.029, "relaxed_positions_of_atoms_that_moved_over_0.15_angstrom": {"O8": [8.72, 2.92, 3.44], "O13": [8.32, 9.5, 9.62], "O15": [10.68, 7.27, 7.13], "O18": [0.35, 1.72, 5.14], "O19": [8.48, 5.81, 0.84], "O21": [9.2, 10.76, 6.29], "O25": [9.92, -0.38, 0.01], "O37": [-0.56, -0.49, 6.56], "O40": [9.81, 10.31, 2.16], "O41": [8.04, 8.48, 0.64], "O42": [9.0, 6.84, 9.56], "O55": [6.91, 7.76, 8.0], "O57": [1.14, 9.9, -0.47], "O63": [10.69, 1.33, 2.46], "O67": [7.5, 11.41, 0.38], "Te75": [0.48, 11.67, -0.49], "Mo102": [9.08, 10.21, 0.23]}}]}